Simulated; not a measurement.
{"formula": "La2FeGa6", "space_group": "Fm-3m", "property": "magnetic ground state among collinear orders", "method": {"name": "r²SCAN", "program": "dft", "known_error": "On metals of V to Ni other than oxides and halides in our tests, it told rightly whether a magnet has a net moment or is an antiferromagnet in 82 of 96, made strong magnets' net moments 14% too large on average, and gave moments to 13 of 22 that have no magnetic order. Its competing phases and elements may have used any of our builds. Put on one zero, their energies agreed within 0.13 meV per atom in nine of ten, but about one magnetic run in fifty ended in another state."}, "notes": ["The moments are spins alone, and a site's is that within a sphere whose radius is about 0.4 of its atom's shortest bond.", "Moments that are too large can reverse the polarisation's sign, as they do in iron.", "r²SCAN puts the magnetic metals Cr, Fe and Co too low in energy beside many of their compounds, so one that has been made can seem unstable, most of all where that element is among its competing phases.", "In our tests r²SCAN made most magnetic metals' net moments too large, a few by over half. A weak moment can be several times too large, and even a large one may not be real."], "caution": "Some of these results are doubtful; see the notes after them.", "structure": {"cell": {"a": 8.969}, "sites": [["La", "8c", 0.25, 0.25, 0.25], ["Fe", "4a", 0, 0, 0], ["Ga", "24e", 0.2836, 0, 0]], "relaxed_in": "r²SCAN", "starting_structure": "a guess, made by putting other elements into a known structure and scaling its cell"}, "values": {"magnetic_order": "ferromagnetic", "kind_of_order_is_decided_in_this_method": true, "net_moment_μB_per_formula_unit": 2.56, "magnetisation_T": 0.17, "site_moments_μB": {"Fe": 2.77}, "spin_polarisation_at_fermi_level_percent": -14, "list_of_orders": [{"order": "parallel spins", "energy_meV_per_magnetic_atom": 0}, {"order": "spins opposed in 1/4 of the Fe–Fe pairs at 6.34 Å", "energy_meV_per_magnetic_atom": 35}, {"order": "spins opposed in half of the Fe–Fe pairs at 6.34 Å", "energy_meV_per_magnetic_atom": 63}, {"order": "spins opposed in 2/3 of the Fe–Fe pairs at 6.34 Å", "energy_meV_per_magnetic_atom": 86}]}, "ground_state": {"method": "r²SCAN", "program": "dft", "energy_above_hull_meV_per_atom": 59}, "notes_on_the_results": {"notes": ["By their coarse meshes of k-points, the list's energies can be several meV off.", "The polarisation is averaged over about 0.1 eV, and is negative since it favours the minority spin.", "This is the lowest state found from five collinear starts. The list's distances and energies, per Fe, are from rougher runs with fewer k-points, on the structure relaxed from parallel spins. With the two compared states relaxed and with the full k-points, the best other state of short period (spins opposed in half of the pairs at 6.34 Å) lies 70 meV per Fe higher. An order that turns over less often, as with two layers up and two down, or unevenly, as with one spin in four, lies closer to parallel spins, at +35 meV per Fe in the rougher runs, but isn't counted as the best other state. The list leaves out the state without moments, which lies at +881."]}}